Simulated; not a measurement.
{"formula": "W2OF8", "space_group": "P1", "property": "magnetic ground state among collinear orders", "method": {"name": "r²SCAN+U+rVV10 (U = 3 eV on W)", "program": "dft", "known_error": "On oxides and halides with a U in our tests, it told rightly whether a magnet has a net moment or is an antiferromagnet in 158 of 184, missed measured ordered moments by 0.3 μB on average, and gave an order to 10 of 11 that really have none. Its competing phases and elements may have used any of our builds. Put on one zero, their energies agreed within 0.13 meV per atom in nine of ten, but about one magnetic run in fifty ended in another state."}, "notes": ["The moments are spins alone, and a site's is that within a sphere whose radius is about 0.4 of its atom's shortest bond. That holds only a third to three quarters of a 4d or 5d ion's spin.", "A label such as W1 counts that element's sites, in the structure's order.", "The values with spin–orbit coupling rest on a further run, with no atom moved and the spins started along c. All the others leave it out.", "The magnetic orders were compared without spin–orbit coupling, which is strong on W, and can change which is lowest.", "A U can give moments to a compound with one d electron that really has none, as it does the metal SrVO₃, and VO₂, whose ions really pair.", "With a U, an order of the d orbitals can distort a crystal far more than it really does."], "caution": "Some of these results are doubtful; see the notes after them.", "values": {"magnetic_order": "antiferromagnetic", "kind_of_order_is_decided_in_this_method": true, "net_moment_μB_per_formula_unit": 0.0, "site_moments_μB": {"W1": [0.35, -0.35], "W2": [0.35, -0.35], "F2": [0.04, -0.04], "F7": [0.05, -0.05]}, "with_spin_orbit": {"sizes_of_spin_moments_μB": {"W": 0.33}}, "without_it_on_the_same_k_points": {"sizes_of_spin_moments_μB": {"W": 0.35}}, "list_of_orders": [{"order": "the ground state's order (spins opposed in none of the W1–W2 pairs at 3.34 Å, all at 3.72 Å, none at 4.68 Å and none at 4.73 Å)", "energy_meV_per_magnetic_atom": -64}, {"order": "spins opposed in none of the W1–W2 pairs at 3.34 Å, all at 3.72 Å, all at 4.68 Å and none at 4.73 Å", "energy_meV_per_magnetic_atom": -64}, {"order": "spins opposed in none of the W1–W2 pairs at 3.34 Å, all at 3.72 Å, none at 4.68 Å and all at 4.73 Å", "energy_meV_per_magnetic_atom": -64}, {"order": "spins opposed in none of the W1–W2 pairs at 3.34 Å, all at 3.72 Å, all at 4.68 Å and all at 4.73 Å", "energy_meV_per_magnetic_atom": -64}, {"order": "parallel spins", "energy_meV_per_magnetic_atom": 0}]}, "structure": {"cell": {"a": 4.843, "b": 4.855, "c": 6.52, "alpha": 85.05, "beta": 75.59, "gamma": 78.2}, "sites": [["W", "1a", 0, 0, 0], ["W", "1a", 0.1129, 0.239, 0.4956], ["O", "1a", 0.0483, 0.1234, 0.2494], ["F", "1a", 0.1476, 0.3224, 0.7982], ["F", "1a", 0.2837, 0.5369, 0.3581], ["F", "1a", 0.3694, 0.8022, 0.9085], ["F", "1a", 0.4724, 0.0165, 0.4855], ["F", "1a", 0.6409, 0.221, 0.0098], ["F", "1a", 0.7396, 0.4266, 0.591], ["F", "1a", 0.851, 0.6896, 0.138], ["F", "1a", 0.9668, 0.9147, 0.6976]], "relaxed_in": "r²SCAN+U+rVV10 (U = 3 eV on W)", "starting_structure": "a calculated one from the Alexandria database"}, "ground_state": {"method": "r²SCAN+U+rVV10", "program": "dft", "energy_above_hull_meV_per_atom": 36}, "notes_on_the_results": {"notes": ["By their coarse meshes of k-points, the list's energies can be several meV off. The list's structure is the one to which the ground state's order relaxed, which favours that order. Once they have relaxed too, others can lie far closer to it.", "The crystal's relaxation began in space group Cm with 11 atoms in the primitive cell, and didn't keep that symmetry.", "Spins are parallel out to 3.34 Å, and opposed in all of the W1–W2 pairs at 3.72 Å and in none at 4.68 Å. The spins form alternating (111) layers, 3.5 Å apart. The pairs that O bridges at over 140° are W–O–W at 3.72 Å (178°), all opposed.", "This is the lowest state found from 39 collinear starts. The list's distances and energies, per W, are from rougher runs with fewer k-points, on one structure close to the final one. With the two compared states relaxed and with the full k-points, this state lies 11.3 meV per W below parallel spins. With the full k-points, and relaxed, the order that promised the most (at −0.5 in the rougher runs) lies 10.3 meV per W above this state. With the full k-points, and relaxed, the order of another kind that might have come closest (at 0 in the rougher runs) lies 11.3 meV per W above this state. The list leaves out further states.", "Parallel spins gain 142 meV per W by a distortion that changes the crystal's symmetry, to which an opposed start led.", "The electrons with a U may settle in several states, and this is the lowest that a search found in this cell. The orbitals with a U have less symmetry than the starting structure, and the atoms were free to follow.", "A U works against bonds between atoms of Mo or W, and favours moments in their place. In our tests the U stretched the Mo–Mo pairs of four halides 0.6 to 0.7 Å beyond their measured lengths, which r²SCAN alone missed by 0.2 to 0.3. It stretched two other crystals' by 0.2, and left several as they were. In this crystal, atoms of Mo or W have moments, and their polyhedra share edges or faces. Not all such neighbours really bond. But if these do, their moments, their couplings and the gap may be false, and a form with shorter bonds may be more stable. An oxide may also seem much more stable than it is: of 36 with such moments, the U lowered the energy above the hull in 28, and by over 100 meV per atom in 11.", "The gap in r²SCAN+U+rVV10 may be too narrow, but a U on Mo or W can also open a gap in a crystal that is really a metal."]}}